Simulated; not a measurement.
{"formula": "CuNiF4", "space_group": "Cmmm", "property": "relaxed structure and formation energy", "method": {"name": "r²SCAN+U (U = 3 eV on Cu and 2.4 eV on Ni)", "program": "dft", "known_error": "On oxides, oxysalts and halides of mono- and divalent Cu in our tests, each left out of the fit of its elements' energies, it missed measured formation enthalpies by 0.02 eV per atom on average. Its competing phases and elements may have used any of our builds. Put on one zero, their energies agreed within 0.13 meV per atom in nine of ten, but about one magnetic run in fifty ended in another state."}, "notes": ["The hull is built from a list of measured and predicted phases of these elements, in the same method. Most of those were relaxed by a learned potential and then loosely by DFT, which in a few left the potential's cell as it was.", "The energies of the metals with a U, and of O₂, F₂ and Cl₂, each have a shift that is fitted to measured formation enthalpies.", "In our tests on fluorides of Cr and Co, the method favoured the metal's higher valence by about 0.2 eV per metal atom, which bears on the energy above the hull.", "A label such as F1 counts that element's sites, in the structure's order.", "The formation energy is relative to Cu's fitted energy, Ni's fitted energy and F₂'s fitted energy.", "In our tests on five chlorides and bromides, the gap in r²SCAN with a U was up to 1.5 eV too narrow. We have tested no fluoride, whose gap may be several eV too narrow.", "r²SCAN+U can choose the wrong magnetic order, or give one to a crystal that really has none.", "Where Cu is beyond divalent, the gap and the moments can be false: r²SCAN with a U gave both to LaCuO₃, whose films are paramagnetic metals (Wang et al., arXiv:2504.07369, 2025)."], "caution": "Some of these results are doubtful; see the notes after them.", "structure": {"cell": {"a": 6.387, "b": 6.599, "c": 3.166}, "sites": [["Cu", "2a", 0, 0, 0], ["Ni", "2c", 0.5, 0, 0.5], ["F", "4g", 0.2984, 0, 0], ["F", "4j", 0, 0.2027, 0.5]], "relaxed_in": "r²SCAN+U (U = 3 eV on Cu and 2.4 eV on Ni)", "before_relaxation": {"source": "a calculated one from the Open Quantum Materials Database", "space_group": "P2/m", "cell": {"a": 4.43, "b": 3.041, "c": 4.644, "beta": 90.3}, "sites": [["Cu", "1a", 0, 0, 0], ["Ni", "1h", 0.5, 0.5, 0.5], ["F", "2m", 0.2641, 0, 0.6561], ["F", "2n", 0.2439, 0.5, 0.1642]]}}, "values": {"formation_energy_eV_per_atom": -2.075, "energy_above_hull_meV_per_atom": 18, "band_gap_eV": 2.1, "gap_is_direct": false, "least_direct_gap_eV": 2.11, "density_g_per_cm3": 4.93, "volume_Å3_per_atom": 11.12, "magnetic_order": "ferrimagnetic", "kind_of_order_is_decided_in_this_method": true, "net_moment_μB_per_formula_unit": 1.0, "dimensions_of_bonding": 3, "is_polar": false, "nearest_neighbours_Å": {"Cu–F": 1.91, "Ni–F": 1.96}, "neighbours": {"Cu": "6 F (2 at 1.91 and 4 at 2.07 Å) [CuF₆ octahedron, angles 80 to 100°]", "Ni": "6 F (2 at 1.96 and 4 at 2.04 Å) [NiF₆ octahedron, angles 78 to 102°]", "F1": "1 Cu at 1.91 Å and 2 Ni at 2.04 Å", "F2": "1 Ni at 1.96 Å and 2 Cu at 2.07 Å"}, "shortest_distances_of_other_pairs_Å": {"Cu–Cu": 3.17, "Ni–Ni": 3.17, "Cu–Ni": 3.56}, "lowest_mixture_of_other_formulas": [{"formula": "CuF2", "space_group": "P2_1/c", "share_of_atoms": 0.5, "formation_energy_eV_per_atom": -1.878, "structure_is_from": "the Materials Project"}, {"formula": "NiF2", "space_group": "P4_2/mnm", "share_of_atoms": 0.5, "formation_energy_eV_per_atom": -2.309, "structure_is_from": "the Materials Project"}], "energy_above_that_mixture_meV_per_atom": 18}, "notes_on_the_results": {"notes": ["DFT reaches this structure both by itself and after a learned potential has taken the relaxation's first steps. No distortion of lower symmetry was looked for, except any that an order of spins or orbitals brings, so the crystal may be unstable against one.", "The crystal's relaxation began in space group P2/m with 6 atoms in the primitive cell, and ended within 0.03 Å of the higher symmetry of space group Cmmm.", "Through its 6 F, Cu shares edges with 2 Cu, and corners with 8 Ni. Through its 6 F, Ni shares edges with 2 Ni, and corners with 8 Cu.", "Another structure of this formula, one built by analogy with a form of LiCoF₄, in space group P2_1/c, lies 17 meV per atom below the crystal. That structure has a formation energy of −2.092 eV per atom and 11.2 Å³ per atom, and is listed with 12 atoms in its primitive cell. On its own mesh of k-points, that structure's gap is 2.8 eV in r²SCAN+U (a full calculation may find another magnetic order, and a gap that differs by about 1 eV).", "Occupations of the d shells' natural orbitals, out of 1 for each spin, with U = 3 eV on Cu and 2.4 eV on Ni: Cu, majority 1.00, 0.99 × 4 and minority 1.00 × 4, 0.18; Ni, majority 1.00 × 4, 0.99 and minority 1.00 × 3, 0.11, 0.09.", "The electrons with a U may settle in several states, and this is the lowest that a search found in this cell.", "The band gap is indirect, from Γ to the zone-boundary point k = (0, 1, 0). Both edges of the gap belong to the majority spin. The least direct gap within one spin lies at the zone-boundary point k = (0, 1, 0). Here k is in the reciprocal axes of the conventional cell."]}, "run_times": {"relaxation_and_ground_state": ["The learned potential PET-OMat, first guess at the structure, which DFT may not use (6 atoms): 10 s on 4 vCPUs (AMD EPYC).", "r²SCAN+U single point, 15 runs: from 5 s (6 atoms, 72 k-points, spin-polarised, light settings) to 16 s (12 atoms, 4×4×4 k-mesh, spin-polarised, light settings) on 4 vCPUs (AMD EPYC), summing to 2.6 min.", "r²SCAN+U single point, 2 runs (24 atoms, 32 k-points, spin-polarised, light settings): 11 to 12 s each on 16 vCPUs (AMD EPYC).", "r²SCAN+U search for the lowest filling of the orbitals, 3 runs (6 atoms, 48 k-points, spin-polarised, light settings): 7 to 23 s each on 4 vCPUs (AMD EPYC), summing to 44 s.", "r²SCAN+U relaxation, 3 runs (6 atoms, spin-polarised): from 13 s (90 k-points, 6 steps) to 21 s (128 k-points, 8 steps) on 4 vCPUs (AMD EPYC), summing to 50 s.", "r²SCAN+U relaxation, 2 runs (6 atoms, spin-polarised, 2 steps): 10 s (512 k-points) and 10 s (560 k-points) on 16 vCPUs (AMD EPYC).", "r²SCAN+U single point with band energies (6 atoms, 560 k-points, bands at 262 k-points, spin-polarised): 8 s on 16 vCPUs (AMD EPYC).", "r²SCAN+U single point with band energies, 2 runs (6 atoms, 560 k-points, spin-polarised): 19 s (bands at 50 k-points) and 19 s (bands at 9 k-points) on 4 vCPUs (AMD EPYC).", "Together these used 34 vCPU-minutes."]}}